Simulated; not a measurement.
{"formula": "C4H6FeO6", "space_group": "P2_12_12_1", "property": "band gap and magnetic moments under pressure", "method": {"name": "r²SCAN+U+rVV10 (U = 2.5 eV on Fe), from cells of slightly less and more volume with the shape and atoms relaxed, at 0 K", "program": "dft", "known_error": "In our tests of r²SCAN on nine mostly stiff crystals without moments, the gap's dE/d ln V was on average 1.0 eV from the measured one and its dE/dP 7 meV per GPa, though a soft crystal's error per GPa can be many times that, and those tests say nothing of a magnet's slopes."}, "notes": ["The remaining notes are on the crystal's structure and ground state.", "In our tests on oxides, the gap in r²SCAN with a U missed measured ones by 0.5 eV on average, and was about as often too wide as too narrow.", "r²SCAN+U+rVV10 can choose the wrong magnetic order, or give one to a crystal that really has none."], "caution": "The crystal's structure or ground state is in some doubt; see the notes after the results.", "structure": {"cell": {"a": 7.857, "b": 8.96, "c": 8.769}, "sites": [["Fe", "4a", 0.0988, 0.0741, 0.3878], ["H", "4a", -0.0044, 0.3394, 0.5328], ["H", "4a", 0.0304, 0.36, 0.3578], ["H", "4a", 0.0965, 0.213, 0.769], ["H", "4a", 0.1309, 0.2425, 0.9653], ["H", "4a", 0.1486, 0.4967, 0.7351], ["H", "4a", 0.2325, 0.5855, 0.9572], ["C", "4a", 0.0895, 0.4446, 0.8351], ["C", "4a", 0.1017, 0.9446, 0.693], ["C", "4a", 0.1525, 0.7228, 0.3189], ["C", "4a", 0.1585, 0.2865, 0.8515], ["O", "4a", 0.077, 0.3147, 0.451], ["O", "4a", 0.0783, 0.8466, 0.3265], ["O", "4a", 0.0783, 0.604, 0.279], ["O", "4a", 0.1241, 0.5313, 0.9666], ["O", "4a", 0.1507, 0.885, 0.8172], ["O", "4a", 0.1996, 0.0044, 0.5988]], "relaxed_in": "r²SCAN+U+rVV10 (U = 2.5 eV on Fe)", "starting_structure": "a measured one from the Crystallography Open Database"}, "values": {"gap_slope_with_pressure_meV_per_GPa": -32.4, "gap_slope_with_log_volume_eV": 1.15, "least_direct_gap_slope_with_log_volume_eV": 1.09, "log_moment_slope_with_log_volume": 0.0, "hydrostatic_bulk_modulus_GPa": 35.4}, "ground_state": {"method": "r²SCAN+U+rVV10", "program": "dft", "energy_above_hull_meV_per_atom": 116, "band_gap_eV": 3.08, "magnetic_order": "antiferromagnetic", "kind_of_order_is_decided_in_this_method": false}, "notes_on_the_results": {"notes": ["With 2% less and more volume (steps of 0.02 in ln V), and the shape and atoms relaxed, in the same magnetic order, the pressure changes by +0.74 and −0.68 GPa, which is a bulk modulus of 35.4 GPa. Each 1% of volume changes a by 0.16%, b by 0.33% and c by 0.51%.", "The r²SCAN+U+rVV10 gap changes by −22 meV when squeezed and by +24 meV when stretched, so dE/d ln V is 1.15 eV and dE/dP is −32.4 meV per GPa.", "The least direct gap changes by −21 meV when squeezed and by +23 meV when stretched, so its dE/d ln V is 1.09 eV and its dE/dP is −30.8 meV per GPa.", "The integral of the spin density's size, which is 0.24 μB per atom, changes by 0.00% when squeezed and by 0.00% when stretched, so d ln m/d ln V is 0.00.", "The remaining notes are on the crystal's structure and ground state.", "The magnetic order is undecided, since the lowest states are too close to rank with confidence.", "The gap depends on the order: in r²SCAN+U+rVV10 and on the same k-points, another state, with a net moment of 4.0 μB per formula unit, has a gap that is 0.10 eV narrower."]}, "run_times": {"this_property": ["r²SCAN+U+rVV10 relaxation in a fixed cell, 8 runs (68 atoms, 72 k-points, spin-polarised): from 4.5 min (4 steps) to 14 min (10 steps) on 16 vCPUs (AMD EPYC), summing to 70 min.", "r²SCAN+U+rVV10 single point with band energies, 3 runs (68 atoms, 72 k-points, bands at 45 k-points, spin-polarised): 2.1 to 2.7 min each on 16 vCPUs (AMD EPYC), summing to 7.1 min.", "Together these used 21 vCPU-hours."]}}